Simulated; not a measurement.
{"formula": "NaBH4", "space_group": "Pnma", "property": "Bader charges", "method": {"name": "r²SCAN, with Bader's analysis of the density", "program": "our DFT code", "known_error": "In our tests on over 100 crystals, our DFT code's and VASP's mean charges of an element differed by 0.01 e in the median, and by about 0.3 e at most, in perchlorates, where our DFT code's match a calculation with all the electrons."}, "notes": ["A Bader charge is not an oxidation state: in a salt it's usually smaller, and in an alloy it also counts how the atoms share the space.", "Our own script averages the atoms' charges, and gives any maximum of the density on a bond between two like atoms of a non-metal or metalloid to those atoms.", "The remaining notes are on the crystal's structure and ground state.", "The gap in r²SCAN is typically 20 to 30% too narrow, by our tests."], "values": {"mean_charges_e": {"Na": 0.9, "B": 1.8, "H": -0.67}, "mean_basin_volumes_Å3": {"Na": 9.4, "B": 3.8, "H": 10.1}}, "structure": {"cell": {"a": 8.22, "b": 4.326, "c": 6.006}, "sites": [["Na", "4c", 0.1329, 0.25, 0.237], ["B", "4c", 0.1082, 0.25, 0.735], ["H", "4c", 0.2244, 0.25, 0.6093], ["H", "4c", 0.4818, 0.25, 0.8713], ["H", "8d", 0.1148, 0.021, 0.8528]], "relaxed_in": "r²SCAN", "starting_structure": "a calculated one from the Materials Project"}, "ground_state": {"method": "r²SCAN", "program": "our DFT code", "energy_above_hull_meV_per_atom": 0, "magnetic_order": "none"}, "run_times": {"this_property": ["Our DFT code, r²SCAN single point with Bader charges (24 atoms, 200 k-points): 8 s on 16 vCPUs (AMD EPYC)."]}}